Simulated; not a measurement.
{"formula": "CaY3", "space_group": "P-6m2", "property": "magnetic moments under pressure", "method": {"name": "r²SCAN, from cells of slightly less and more volume with the shape and atoms relaxed, at 0 K", "program": "dft", "known_error": "In our tests of r²SCAN on three strongly magnetic metals, the net moment's fall with pressure was within 12% of the measured one in two of them, but three times too small in YFe₂, and in 29 crystals whose d ln m/d ln V was 1 or more, another meta-GGA found no magnetic order in half, and typically differed by a factor of two in the rest."}, "notes": ["The remaining notes are on the crystal's structure and ground state.", "r²SCAN can give a metal moments that are too large, or that the real one lacks, and can choose the wrong order."], "caution": "The crystal's structure or ground state is in some doubt; see the notes after the results.", "structure": {"cell": {"a": 3.678, "c": 12.05}, "sites": [["Ca", "1a", 0, 0, 0], ["Y", "1b", 0, 0, 0.5], ["Y", "2h", "1/3", "2/3", 0.2625]], "relaxed_in": "r²SCAN", "starting_structure": "a calculated one from the Alexandria database"}, "values": {"log_moment_slope_with_log_volume": -0.04, "hydrostatic_bulk_modulus_GPa": 33.5}, "ground_state": {"method": "r²SCAN", "program": "dft", "energy_above_hull_meV_per_atom": 39, "magnetic_order": "ferrimagnetic", "kind_of_order_is_decided_in_this_method": false}, "notes_on_the_results": {"notes": ["With 2% less and more volume (steps of 0.02 in ln V), and the shape and atoms relaxed, in the same magnetic order, the pressure changes by +0.69 and −0.65 GPa, which is a bulk modulus of 33.5 GPa. Each 1% of volume changes a by 0.31% and c by 0.37%.", "The integral of the spin density's size, which is 0.57 μB per atom, changes by +0.09% when squeezed and by −0.06% when stretched, so d ln m/d ln V is −0.04. The net moment changes by +0.002 and +0.003 μB per formula unit.", "The remaining notes are on the crystal's structure and ground state.", "The magnetic order is undecided, since most of the net moment is that of Y spins, alone or in chains or layers, on which the other spins' couplings largely cancel, and no order was obtained that differs only in that these alternate."]}, "run_times": {"this_property": ["r²SCAN relaxation in a fixed cell, 5 runs (4 atoms, 1,800 k-points, spin-polarised): from 35 s (1 step) to 61 s (3 steps) on 16 vCPUs (AMD EPYC), summing to 3.9 min."]}}